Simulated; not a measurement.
{"formula": "ZrO2", "space_group": "P2_1/c", "property": "point defect", "of": {"defect": "interstitial Mg"}, "method": {"name": "r²SCAN supercell at one k-point, searched from several starting structures in PBEsol, corrected for its size, and set against HSE06's band edges, with the energies of the states that are stable or nearly so from a larger supercell of 144 atoms", "program": "VASP 6.6.1, with our DFT code for the band edges and the permittivity, and pydefect 0.10.1 for the correction", "known_error": "This sort of defect wasn't checked systematically, but donors' levels deeper than 0.1 eV were 0.4 eV from measured ones on average, and anion vacancies' 0.6 eV; formation energies were 0.5 eV off for Schottky and Frenkel pairs, nearly all in halides, and a like calculation of neutral oxygen vacancies was 0.8 eV off; those tests had no larger supercell."}, "notes": ["Charges from +2 to 0 were calculated, in a supercell of 72 atoms whose images lie 9.6 Å apart. There, at one mean-value k-point, away from Γ, VASP relaxed 18 defect structures with PBEsol, and then, with r²SCAN, the best at each charge that the defect held. A relaxation stops, often at its first step in the second functional, once it is predicted to gain under 4 meV more in the first or 8 meV in the second, and that gain is counted. One that runs out of steps may have up to 50 meV left. The size correction (after Kumagai and Oba) uses a static permittivity of 17 to 23 by axis.", "The remaining notes are on the crystal's structure and ground state.", "The gap in r²SCAN is typically 20 to 30% too narrow, by our tests."], "caution": "Some of these results are doubtful; see the notes after them.", "values": {"host_band_gap_eV": 5.21, "stable_charges": [2, 1, 0], "further_charges_may_be_stable": true, "transition_levels": [{"charges": "+2/+1", "above_valence_band_eV": 4.38, "below_conduction_band_eV": 0.82, "kind": "electron localised at the defect"}, {"charges": "+1/0", "above_valence_band_eV": null, "below_conduction_band_eV": null}], "formation_energy_with_fermi_level_at_valence_band_top_eV": {"+2": -5.64, "+1": -1.26, "0": 3.9}, "formation_energy_with_fermi_level_in_mid_gap_eV": -0.44, "growth_for_these_energies": {"favours_the_defect": "most", "chemical_potentials_from_elements_at_0_K_eV": {"Mg": -0.53}, "in_equilibrium_with": ["solid MgO from the Materials Project", "solid ZrO (structure by analogy)"]}, "unpaired_electrons": {"+2": 0, "+1": 1, "0": null}, "capture_of_a_carrier": {"charge_before": 1, "captures": "hole", "zero_phonon_line_eV": 4.38, "relaxation_energy_eV": 0.84, "mean_phonon_energy_meV": 69, "huang_rhys_factor": 12.3, "classical_barrier_to_nonradiative_capture_eV": 3.72, "emission_peak_if_radiative_eV": 3.54, "emission_width_at_300_K_eV": 0.61}}, "structure": {"cell": {"a": 5.154, "b": 5.225, "c": 5.332, "beta": 99.41}, "sites": [["Zr", "4e", 0.2239, 0.0422, 0.2903], ["O", "4e", 0.0503, 0.7427, 0.5222], ["O", "4e", 0.4313, 0.1674, 0.6551]], "relaxed_in": "r²SCAN", "starting_structure": "a measured one from the Crystallography Open Database"}, "ground_state": {"method": "r²SCAN", "program": "our DFT code", "energy_above_hull_meV_per_atom": 0, "magnetic_order": "none"}, "notes_on_the_results": {"notes": ["Aligned by the mean electrostatic potential, HSE06's valence-band top lies 0.70 eV below r²SCAN's, and its conduction-band bottom 0.36 eV above r²SCAN's, whose gap is 4.15 eV with the supercell's settings. Unless it is said below, a deep level stays put while those edges move, so its depth changes by that edge's shift.", "With r²SCAN, VASP also relaxed the states that are stable or nearly so in a larger supercell, of 144 atoms whose images lie 12.5 Å apart, and corrected them likewise. That changed their energies by −0.05 eV at +2, +0.02 eV at +1 with the electron trapped, +0.03 eV at +1 with the electron trapped in another way and −0.09 eV at 0. The results include those changes, while the structures, the relaxation that follows a capture and any other state's energy are the first cell's. Counting from the valence-band top, the first cell alone gave (+2/+1) at 4.31 eV; (+1/0) not settled.", "At the level (+2/+1) the electron is localised on a single Zr (one with 7 O neighbours). Its energy is taken from the orbital that it fills, in the distorted cell with that orbital empty, since r²SCAN would spread it out, and moves with the conduction-band bottom from r²SCAN to HSE06. The level (+1/0) isn't settled, since if the localised electron comes out too deep, it comes out too near the conduction band. The crossing (+2/0) doesn't depend on that, and lies 4.77 eV above the valence-band top.", "At a charge of +2, it has 5 O at 1.91 to 2.09 Å. At a charge of 0, it has 4 O at 1.89 to 2.26 Å. At a charge of +1 the defect has the localised electron. 56% of its orbital is on one Zr, with 17% in all on two more Zr nearby. The first Zr's 7 bonds to O, of 2.03 to 2.31 Å, lengthen by between 0.02 and 0.11 Å.", "From its element at 0 K, whatever else that would form, it costs 0.53 eV less.", "At a charge of +1 the defect can capture a hole from the valence-band top, which frees 4.38 eV. The atoms then move, by 1.6 amu^½ Å in mass-weighted distance, and give 0.84 eV to phonons, so the emission peaks at 3.54 eV. Of that relaxation, 0.31 eV is the correction for the cell's size, mostly for the ions' polarisation beyond it. The motion and its forces are only those within the cell. By the forces that set off that motion, the phonons' mean energy is 69 meV, and so the Huang–Rhys factor is 12. That makes the band 0.57 eV wide at half its height in the cold, and 0.61 eV at 300 K. The two states' parabolas cross 3.7 eV up, which is the classical barrier to capture without light. Any error in HSE06's gap passes into these energies. Stiff modes rule the phonons' mean energy, so the Huang–Rhys factor is a lower bound. The hole is taken from its band's edge, though by this method it first traps itself in this crystal, by 0.38 eV, which would lower the zero-phonon line by as much. In our tests in GaN, this method's emission peaks were 0.15 to 0.9 eV too low.", "The spin isn't settled, since in the first supercell, with two unpaired electrons the charge of 0 lies only about 0.03 eV higher than with none. No run was made at a negative charge, since the search stops where PBEsol shows no level of the defect's own for more electrons, so such a state isn't ruled out.", "These numbers aren't settled, and are only for information. Counted from the valence-band top, the runs put the level (+1/0) at 5.16 eV.", "O₂ is taken as no richer than at 1000 K and 1 bar, and all else is at 0 K. With the Fermi level less than 2.82 eV above the valence-band top its energy is below zero, so it would form until it had pushed the Fermi level back.", "Each charge's spin was chosen at a k-point that splits degenerate levels, and in PBEsol unless another came close there, so a higher one may be the true one. Only its likeliest places were calculated, so a lower one may have been missed. Only the nearest neighbours are listed, so longer bonds may be left out. HSE06 often makes so wide a gap too narrow, by a few tenths of an eV or, in the widest, by over 2 eV, so levels may lie further from one edge or both than is given, and one just inside the true gap may be missed. The edges' error also passes into the formation energies of charged states, and of those with a shallow or localised carrier.", "The functionals r²SCAN and HSE06 agree that this defect can turn positive (a donor level), and that it is stable at a charge of +2, +1 and 0. A level counts here however deep it is, and needn't dope the crystal. Further charges may be stable in each. The one level that can be compared is (+2/+1): r²SCAN and HSE06 put it 84% and 90% of the way up their gaps, and differ by 6% of the gap. Levels that aren't settled in r²SCAN are left out of this comparison, and the functionals may differ more on those. These results aren't independent: the hybrid starts from r²SCAN's structures and spins and tries no other charge, and r²SCAN takes HSE06's band edges. The defect wasn't calculated in DD-RSH-CAM.", "Across a series of dopants between the atoms in this crystal, r²SCAN, HSE06 and DD-RSH-CAM mostly agree on the trend of the levels that all three give as values. Among 5 dopants, 18 pairs of those levels have the same charges and lie at least 5% of the gap apart in some functional, and all three put 17 of these pairs in the same order. That leaves out any level that one of them doesn't settle, on which they may agree less. On whether a dopant can turn positive, negative, both or neither anywhere in the gap, they agree for 6 of the 6 whose stable charges all three give."]}, "run_times": {"this_property": ["Our DFT code, r²SCAN single point (12 atoms, 72 k-points): 8 s on 4 vCPUs (AMD EPYC).", "Our DFT code, HSE06 single point with band energies (12 atoms, 40 k-points, bands at 5 k-points): 29 s on 16 vCPUs (AMD EPYC).", "Our DFT code, r²SCAN single point with band energies (12 atoms, 126 k-points, bands at 4 k-points): 7 s on 4 vCPUs (AMD EPYC).", "Our DFT code, r²SCAN DFPT Γ-point phonons, permittivity and Born charges with their ground state (12 atoms, 72 k-points, further k-points of its own for the field's response): 28 s on 16 vCPUs (Intel Xeon).", "pydefect, finite-size charge corrections, 23 runs: 2 to 6 s each on 4 vCPUs (AMD EPYC), summing to 78 s.", "Its runs, timed or not, include those on the perfect crystal, and any on an element, but not those behind its hull of competing phases."]}}